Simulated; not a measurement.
{"material": "amorphous SiO₂/largely crystalline HfO₂ with an oxide layer of 75% Sc and 25% V", "family": "dipole layers between amorphous silica and largely crystalline hafnia", "design": {"dopant": "V", "codopant": "Sc", "share": 75}, "added_cations_1e14_per_cm2": {"Sc": 5.44, "V": 1.81}, "method": "Learned potentials made this structure. NEP89 quenched the two films, and PET-MAD relaxed them, and then, with every mass set to 25 u, melted the middle of the stack at 5000 K, held it at 3200 K for 4.5 ps, cooled it to 1400 K in 9 ps and then to 100 K, and relaxed it. r²SCAN at 500 eV (PAW, Γ point, dipole correction) then relaxed it for up to 12 steps, towards 0.12 eV/Å. Atoms tagged 0 stayed where the potentials put them, and those tagged 2 moved as one body. The undoped stacks' and crystalline oxides' values were calculated beforehand in the DFT code, with the same PAW files. A threshold shift is the vacuum step of a blank, which is the same stack with a layer of HfO₂, less this stack's.", "check_against_measurements": "This method missed its check: for six elements, differences between mean shifts were 0.32 V off, where 0.25 was allowed and predicting no change gives 0.44. That supports a large change's direction, and not its size. The other quantities are unchecked. Measured with Sc alone, in other stacks: −0.05 V for a whole film of its oxide, with fixed charge taken out (Adachi et al., ECS Transactions 11(4), 157, 2007). No measured shift was compared for V.", "limits": "There is no silicon channel, gate metal or fixed charge, and the layer was put at the interface by hand. The potentials have no explicit long-range electrostatics. PET-MAD's energies favour large dipoles more than r²SCAN's do, so it probably exaggerates differences between layers. The slab's free faces can set its gap. The melt's height is fixed by an assumed volume for each oxide, which the added thickness mostly repeats.", "note": "This is one small glass. Its step scatters from glass to glass by 0.6 to 1.2 V, depending on the layer, so only the mean of many is a prediction. A state's shares are as the DFT code divides it among the atoms, and another division would give other shares.", "zero_of_the_shifts": "The blank only adds HfO₂ to HfO₂, which should shift nothing, yet its vacuum step lies 0.26 ± 0.05 V from that of the stack with no layer, for an unknown cause. So the zero of these shifts is unsure by about that much, and those from the blank were mostly more negative than the measured ones. This layer's mean shift is negative from the blank and positive from the stack with no layer, so the calculation doesn't show which way it moves a threshold.", "threshold_shift_of_all_cells_V": {"mean": -0.195, "standard_error": 0.083, "cells": 126, "mean_from_the_stack_with_no_layer": 0.074}, "r2SCAN": {"vacuum_step_hafnia_less_silica_eV": -1.438, "slab_gap_eV": 2.155, "highest_filled_state_shares": {"Si": 0.0, "O": 0.95, "Hf": 0.05, "Sc": 0.0, "V": 0.0}, "lowest_empty_state_shares": {"Si": 0.0, "O": 0.27, "Hf": 0.03, "Sc": 0.0, "V": 0.69}, "threshold_shift_V": 0.042, "largest_force_left_eV_per_angstrom": 0.201, "dopants": {"Sc": {"effective_coordination_number": 4.89, "oxygen_bond_angstrom": 2.049, "share_of_its_oxygens_on_Si": 0.35, "share_of_its_oxygens_on_Hf": 0.77}, "V": {"effective_coordination_number": 3.73, "oxygen_bond_angstrom": 1.702, "share_of_its_oxygens_on_Si": 0.25, "share_of_its_oxygens_on_Hf": 0.5}}, "Si_O_Si_bridges": 39, "oxygens_on_one_Si": 18, "O_O_bonds": 0}, "structure_from_the_learned_potentials": {"cell_angstrom": [10.5, 10.5, 29.0], "elements": "Si O O Si O O O O O O O O O O Si O O O O Si O Si O Si O O O Si O O Si O Si Si O O O O O Si O O Si Si Si Si Si O O O O O O Si Si O O O Si Si Si Si O O O O O O Si Si O O O O Hf O O Hf Hf O O Hf O O O O O Hf Hf O O Hf Hf O O Hf O O O O O Hf O O O Hf Hf Hf O O Hf O O O Hf O O O O O O O O Hf O Hf Hf Hf Hf O O O O O O O O Hf Hf Hf Hf O O O O Sc Sc O O O O Sc O V Sc O Sc O O Sc O O O O V O", "tags": "1001111100110100100000001010110110011001000101000001100100111100111110012212212222211111122211212111212122211212122211221122112121112212122211111111111111111111111111", "positions_angstrom": [[5.894, 5.711, 9.804], [6.033, 1.217, 6.317], [3.886, 8.082, 8.632], [3.14, 2.021, 11.8], [4.083, 3.416, 11.941], [10.208, 6.52, 15.953], [10.05, 0.129, 10.037], [6.793, 4.482, 10.339], [4.447, 2.524, 8.043], [1.002, 2.716, 5.28], [3.975, 0.75, 12.423], [9.174, 0.661, 12.434], [8.086, 0.843, 8.002], [1.508, 7.802, 9.79], [3.244, 1.565, 8.573], [6.092, 9.52, 7.849], [2.056, 5.932, 14.851], [9.304, 9.105, 8.051], [6.905, 5.936, 6.045], [1.547, 9.244, 5.884], [5.449, 5.414, 8.296], [9.769, 4.477, 8.512], [0.288, 3.91, 7.412], [2.596, 6.413, 6.006], [6.434, 8.781, 12.36], [10.462, 9.365, 5.604], [7.813, 9.476, 10.133], [6.982, 0.121, 7.019], [7.538, 5.113, 14.8], [4.42, 5.748, 10.478], [2.14, 1.703, 5.894], [8.302, 3.151, 12.094], [6.372, 5.233, 15.888], [4.805, 9.402, 8.82], [7.857, 9.764, 5.95], [8.91, 3.323, 9.284], [0.6, 8.372, 18.052], [8.753, 5.523, 7.822], [1.642, 5.239, 5.408], [1.73, 9.859, 13.742], [5.622, 3.816, 6.144], [9.032, 7.354, 5.988], [8.516, 5.862, 6.258], [7.826, 1.55, 12.154], [4.952, 2.414, 6.492], [10.201, 10.211, 11.605], [9.152, 8.893, 6.416], [4.192, 6.049, 5.987], [2.104, 0.169, 5.342], [2.278, 7.878, 5.302], [9.487, 4.816, 5.397], [2.904, 1.86, 10.149], [10.435, 4.323, 14.522], [5.515, 5.344, 6.66], [2.284, 7.912, 8.384], [5.244, 9.434, 10.343], [2.138, 6.531, 7.562], [2.01, 1.713, 7.531], [8.78, 10.241, 9.073], [9.776, 8.168, 13.577], [0.439, 5.852, 14.666], [7.836, 3.261, 10.489], [3.814, 0.082, 8.41], [1.738, 9.137, 7.487], [10.444, 5.312, 9.723], [7.315, 1.685, 10.563], [6.626, 7.122, 10.172], [1.21, 10.25, 12.205], [6.597, 8.642, 10.779], [0.465, 4.179, 5.822], [3.65, 2.209, 5.545], [10.393, 6.649, 13.312], [7.327, 10.099, 23.654], [2.079, 3.088, 23.671], [7.429, 8.323, 19.555], [2.079, 10.092, 23.659], [4.522, 6.585, 23.72], [4.97, 10.456, 18.506], [5.952, 3.088, 22.18], [9.766, 3.092, 23.717], [7.326, 3.095, 23.647], [0.706, 10.093, 22.187], [9.768, 6.595, 23.711], [6.775, 4.05, 16.975], [6.143, 10.404, 15.457], [3.104, 8.92, 13.761], [4.203, 4.804, 18.285], [5.295, 10.053, 13.367], [0.568, 2.963, 17.708], [2.079, 6.595, 23.67], [4.523, 3.083, 23.715], [0.708, 3.094, 22.196], [7.731, 1.378, 19.661], [0.857, 10.08, 20.079], [10.092, 4.843, 21.902], [3.838, 7.216, 14.698], [2.115, 8.34, 21.708], [3.308, 9.703, 19.128], [8.651, 10.0, 19.703], [1.897, 0.585, 14.722], [7.363, 8.342, 21.702], [10.295, 6.376, 17.955], [10.09, 8.344, 21.896], [0.846, 6.508, 19.998], [2.118, 4.845, 21.714], [8.621, 8.343, 23.284], [3.371, 1.335, 23.293], [7.195, 8.53, 15.936], [3.608, 7.17, 16.724], [7.365, 4.85, 21.698], [10.074, 10.227, 18.226], [4.522, 10.085, 23.718], [1.486, 5.105, 17.877], [9.768, 10.093, 23.71], [8.618, 1.343, 23.282], [7.362, 1.344, 21.696], [1.864, 2.442, 12.685], [6.056, 6.864, 19.952], [10.091, 1.346, 21.898], [4.835, 1.336, 21.896], [6.126, 10.259, 20.06], [5.493, 8.265, 14.716], [4.84, 4.839, 21.905], [3.371, 8.335, 23.293], [9.381, 1.79, 18.701], [4.902, 6.792, 18.253], [8.618, 4.843, 23.285], [8.821, 3.828, 15.735], [5.953, 10.089, 22.185], [9.542, 4.417, 17.539], [6.619, 1.276, 17.854], [1.429, 3.1, 19.712], [2.115, 1.348, 21.708], [4.839, 8.337, 21.902], [5.977, 8.71, 17.944], [7.328, 6.594, 23.664], [7.661, 2.242, 15.16], [0.709, 6.594, 22.193], [5.958, 6.589, 22.19], [3.374, 4.836, 23.298], [1.897, 8.312, 19.604], [3.366, 6.925, 19.524], [9.751, 8.625, 11.969], [4.806, 5.223, 15.47], [2.029, 5.463, 11.767], [3.001, 4.897, 16.468], [1.218, 2.403, 14.587], [8.572, 9.498, 17.04], [2.094, 3.185, 16.261], [4.996, 2.278, 16.04], [4.049, 1.726, 18.763], [2.396, 5.058, 19.669], [10.138, 2.279, 16.005], [3.651, 5.108, 11.875], [2.246, 1.169, 19.59], [6.639, 0.98, 13.051], [5.418, 3.184, 18.288], [8.703, 7.08, 18.86], [6.381, 2.914, 19.976], [0.562, 6.6, 10.952], [6.568, 6.659, 16.716], [0.474, 8.96, 14.319], [1.176, 0.979, 17.91], [4.303, 6.075, 13.091], [6.44, 1.525, 16.041], [8.413, 8.255, 14.401]]}, "structure_after_r2SCAN": {"cell_angstrom": [10.5, 10.5, 29.0], "elements": "Si O O Si O O O O O O O O O O Si O O O O Si O Si O Si O O O Si O O Si O Si Si O O O O O Si O O Si Si Si Si Si O O O O O O Si Si O O O Si Si Si Si O O O O O O Si Si O O O O Hf O O Hf Hf O O Hf O O O O O Hf Hf O O Hf Hf O O Hf O O O O O Hf O O O Hf Hf Hf O O Hf O O O Hf O O O O O O O O Hf O Hf Hf Hf Hf O O O O O O O O Hf Hf Hf Hf O O O O Sc Sc O O O O Sc O V Sc O Sc O O Sc O O O O V O", "tags": "1001111100110100100000001010110110011001000101000001100100111100111110012212212222211111122211212111212122211212122211221122112121112212122211111111111111111111111111", "positions_angstrom": [[5.942, 5.763, 9.777], [6.033, 1.217, 6.317], [3.886, 8.082, 8.632], [3.277, 2.146, 11.708], [4.238, 3.524, 11.817], [10.483, 6.627, 15.762], [10.09, 0.245, 9.981], [6.805, 4.539, 10.382], [4.447, 2.524, 8.043], [1.002, 2.716, 5.28], [4.148, 0.894, 12.304], [9.241, 0.722, 12.425], [8.086, 0.843, 8.002], [1.52, 7.839, 9.792], [3.244, 1.565, 8.573], [6.092, 9.52, 7.849], [2.345, 6.073, 14.691], [9.304, 9.105, 8.051], [6.905, 5.936, 6.045], [1.547, 9.244, 5.884], [5.449, 5.414, 8.296], [9.769, 4.477, 8.512], [0.288, 3.91, 7.412], [2.596, 6.413, 6.006], [6.602, 8.954, 12.294], [10.462, 9.365, 5.604], [7.873, 9.541, 10.102], [6.982, 0.121, 7.019], [7.902, 5.242, 14.485], [4.443, 5.883, 10.398], [2.14, 1.703, 5.894], [8.388, 3.237, 12.139], [6.748, 5.419, 15.569], [4.805, 9.402, 8.82], [7.857, 9.764, 5.95], [8.884, 3.339, 9.315], [1.021, 8.526, 17.768], [8.753, 5.523, 7.822], [1.642, 5.239, 5.408], [1.948, 9.972, 13.581], [5.622, 3.816, 6.144], [9.032, 7.354, 5.988], [8.516, 5.862, 6.258], [7.901, 1.653, 12.295], [4.952, 2.414, 6.492], [10.294, 10.336, 11.542], [9.152, 8.893, 6.416], [4.192, 6.049, 5.987], [2.104, 0.169, 5.342], [2.278, 7.878, 5.302], [9.487, 4.816, 5.397], [2.922, 1.915, 10.116], [10.769, 4.434, 14.337], [5.515, 5.344, 6.66], [2.284, 7.912, 8.384], [5.271, 9.423, 10.338], [2.138, 6.531, 7.562], [2.01, 1.713, 7.531], [8.833, 10.28, 9.04], [10.007, 8.275, 13.468], [0.735, 5.963, 14.494], [7.842, 3.307, 10.554], [3.814, 0.082, 8.41], [1.738, 9.137, 7.487], [10.472, 5.302, 9.709], [7.254, 1.753, 10.748], [6.701, 7.166, 10.135], [1.325, 10.412, 12.099], [6.673, 8.693, 10.721], [0.465, 4.179, 5.822], [3.65, 2.209, 5.545], [10.607, 6.757, 13.167], [7.813, 10.276, 23.317], [2.565, 3.265, 23.334], [7.892, 8.55, 19.205], [2.566, 10.27, 23.322], [5.009, 6.762, 23.383], [5.431, 10.616, 17.92], [6.438, 3.265, 21.843], [10.253, 3.269, 23.38], [7.813, 3.272, 23.31], [1.193, 10.27, 21.85], [10.254, 6.772, 23.374], [7.178, 4.291, 16.696], [6.108, 10.51, 15.707], [3.346, 9.049, 13.547], [4.579, 4.903, 18.031], [5.343, 10.108, 13.26], [0.919, 3.115, 17.546], [2.565, 6.772, 23.333], [5.009, 3.26, 23.378], [1.195, 3.272, 21.859], [8.095, 1.509, 19.327], [1.362, 10.225, 19.754], [10.578, 5.02, 21.565], [4.088, 7.34, 14.592], [2.602, 8.518, 21.37], [3.781, 9.866, 18.673], [9.158, 10.175, 19.558], [2.177, 0.657, 14.593], [7.85, 8.52, 21.365], [10.701, 6.527, 17.774], [10.576, 8.521, 21.559], [1.324, 6.686, 19.674], [2.604, 5.022, 21.377], [9.108, 8.52, 22.947], [3.857, 1.513, 22.956], [7.426, 8.695, 15.811], [3.927, 7.289, 16.584], [7.851, 5.028, 21.361], [10.512, 10.37, 18.051], [5.008, 10.262, 23.381], [1.874, 5.218, 17.615], [10.254, 10.27, 23.373], [9.104, 1.52, 22.944], [7.848, 1.521, 21.359], [2.01, 2.572, 12.577], [6.552, 7.01, 19.665], [10.577, 1.523, 21.56], [5.322, 1.513, 21.559], [6.579, 10.467, 19.593], [5.706, 8.456, 14.58], [5.327, 5.016, 21.568], [3.857, 8.512, 22.956], [9.795, 1.916, 18.448], [5.339, 6.88, 18.066], [9.105, 5.02, 22.948], [9.155, 4.017, 15.593], [6.439, 10.266, 21.848], [9.912, 4.569, 17.396], [7.031, 1.587, 17.434], [1.867, 3.242, 19.462], [2.601, 1.525, 21.371], [5.325, 8.514, 21.565], [6.308, 8.737, 17.722], [7.815, 6.771, 23.326], [8.145, 2.363, 14.942], [1.196, 6.771, 21.856], [6.444, 6.766, 21.853], [3.86, 5.013, 22.961], [2.417, 8.484, 19.25], [3.847, 7.047, 19.339], [9.905, 8.745, 11.881], [5.162, 5.452, 15.239], [2.12, 5.506, 11.74], [3.368, 4.956, 16.247], [1.466, 2.494, 14.478], [8.785, 9.538, 17.067], [2.446, 3.274, 16.054], [5.414, 2.652, 15.592], [4.505, 1.864, 18.349], [2.847, 5.2, 19.376], [10.442, 2.434, 15.855], [3.753, 5.206, 11.803], [2.766, 1.304, 19.255], [6.772, 1.102, 13.363], [5.871, 3.335, 17.99], [9.141, 7.189, 18.705], [6.821, 3.089, 19.669], [0.617, 6.595, 10.924], [6.978, 6.811, 16.428], [0.751, 9.022, 14.179], [1.582, 1.139, 17.654], [4.477, 6.195, 12.953], [6.732, 1.716, 15.574], [8.664, 8.432, 14.294]]}, "run_times": ["melt and quench of 2 cells with the learned potential PET-MAD, 64 runs (166 atoms): 2,687 to 6,491 s each on 4 vCPUs (AMD EPYC, Intel Xeon).", "r²SCAN relaxation, 128 runs (166 atoms): 112 to 1,077 s each on 16 vCPUs (AMD EPYC, Intel Xeon).", "HSE06 single point, 4 runs (166 atoms): 555 to 1,062 s each on 16 vCPUs (AMD EPYC, Intel Xeon)."]}